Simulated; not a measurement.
{"title": "HF breaking the Si–Ge dimer bond of (*GeF)(*Si)₂SiF, on Si₀.₅Ge₀.₅(100)-(2×1), with one F on each dimer atom, at site 6", "sort": "cleavage of a dimer bond", "process": "chemical etching, by neutral molecules or atoms in a vacuum, with no ions, light or solvent", "equation": "(*GeF)(*Si)₂SiF + HF(g) → (*Si)₂SiF₂ + *GeHF", "notation": "A star marks an atom that is bound to the rest of the solid, a dot a dangling bond, and (g) one molecule or atom in the gas.", "surface": "Si₀.₅Ge₀.₅(100)-(2×1), with one F on each dimer atom. It was made from the H-ended face, with F in place of each H.", "molecules": ["HF, hydrogen fluoride"], "series": [{"series": "A molecule breaks one of a surface atom's bonds (the proton's relay: none; the surface: Si₀.₅Ge₀.₅(100)-(2×1), with one F on each dimer atom; the site: 6; the bond: to *GeF (a dimer bond); the atom's end groups: F; the atom's bonds to the solid: 3)", "what_changes": "the etchant", "here": "HF"}, {"series": "A molecule breaks one of a surface atom's bonds (the etchant: HF; the proton's relay: none; the surface: Si₀.₅Ge₀.₅(100)-(2×1), with one F on each dimer atom; the site: 6; the atom's end groups: F; the atom's bonds to the solid: 3; the kind of bond: one to the solid)", "what_changes": "the bond", "here": "to *GeF (a dimer bond)"}, {"series": "A molecule breaks one of a surface atom's bonds (the etchant: HF; the proton's relay: none; the atom's end groups: F; the atom's bonds to the solid: 3; the kind of bond: one to the solid)", "what_changes": "the surface and its site, and where an atom has unlike bonds the one that breaks", "here": "Si₀.₅Ge₀.₅(100)-(2×1), with one F on each dimer atom; site 6; (*GeF)(*Si)₂SiF; bond to *GeF (a dimer bond)"}, {"series": "A molecule breaks one of a surface atom's bonds (the etchant: HF; the proton's relay: none; the surface: Si₀.₅Ge₀.₅(100)-(2×1), with one F on each dimer atom; the site: 6; the atom's end groups at first: F; the kind of bond: one to the solid; the earlier steps' gas: F₂)", "what_changes": "the number of earlier steps on that atom, and where an atom has unlike bonds the one that breaks", "here": "0, (*GeF)(*Si)₂SiF, bond to *GeF (a dimer bond)"}, {"series": "A molecule breaks one of a surface atom's bonds (the etchant: HX; the proton's relay: none; the surface: Si₀.₅Ge₀.₅(100)-(2×1), with one X on each dimer atom; the site: atom 55, (*GeX)(*Si)₂SiX; the bond: to *GeX (a dimer bond); the atom's end groups: X; the atom's bonds to the solid: 3)", "what_changes": "the halogen X", "here": "F"}], "method": {"slab": "The slab was cut from the bulk crystal, with 7 atomic layers and an H-capped back. The lowest 2 layers and their H are held. For this record DFT relaxed all but the 32 held atoms of the slab's 80 (Ge₂₈Si₂₈H₁₆F₈), in a periodic cell of 11.07 by 11.07 Å at 90° (1.22 nm²) that is 25 Å high. The cell's sides and the held atoms' places were set beforehand, with our DFT code, another plane-wave PAW code.", "dft": "Plane-wave PAW DFT in VASP 6.6.1, with a cutoff of 500 eV, a 2×2 mesh of k-points shifted from Γ by 0.5 and 0.5 of a step, Gaussian smearing of 0.01 eV and a dipole correction. Each gas is one molecule in a box, at the same cutoff. The PAW datasets are VASP's F_GW_new, Ge_GW, Ge_d, H_GW and Si, whose projectors are applied in real space on slabs. Of an element's two, the one with the d shell as valence is for its atoms in the bonds that the search named, those that leave, those bound to N, O or F before the step, and a gas's. Structures were converged on r²SCAN+rVV10's own forces, to 0.03 eV/Å unless a doubt says otherwise, by our optimiser, in which a learned potential only chooses the next point. Each energy is then a single point from a fresh start, with its total moment held at a whole number. Where a closed shell on a slab had orbitals that polarise easily, or a narrow gap, a start with opposed moments was tried too, and a triplet if that won, if the gap was narrow or, in r²SCAN+rVV10, if one atom had filled and empty levels close together. A molecule with a small gap was tried at other total moments. Other methods began from r²SCAN+rVV10's moments, and on a slab kept an open shell's total. The lowest state is given, and that search can miss a lower one. The values in HSE06-D3(BJ), rev-vdW-DF2 and RPBE are such single points on r²SCAN+rVV10's structures, and not those methods' own minima or saddles. RPBE has no dispersion term, so can put a state that dispersion binds, as it does a large adsorbed molecule, far too high. Short launches in RPBE start each run, seed its spins, and print the charges of r²SCAN+rVV10's orbitals, which they then hold still. Their energies and forces, of which VASP can warn, aren't used. HSE06's exact exchange is on VASP's coarser grid (PRECFOCK = Fast), which by an estimate puts about 1% of such cases off by 0.02 to 0.05 eV, or over 10% of a small value.", "search": "Paths were searched with the potential PET-MAD (PET-MAD-S 1.6, learned from r²SCAN without spin), with D3(BJ) added. From 1 choice of reacting atoms it relaxed 96 poses with the bonds half made, tried to climb from 3 of them to saddles, and drove the bonds from 26 other starts, and found 2 paths, repeats included. One of the lowest paths was then tried in DFT. Each saddle has a negative curvature in DFT, and was followed down on both sides. A lower path, or another reaction altogether, may exist. Any barrier between the gas and the path's start wasn't searched for in DFT. Beside those counts, a second search from 21 new starts, with another learned potential, offered DFT no further path. The lowest product was also sought by a second search, from new starts. DFT also relaxed an adsorbed form that an earlier search had met on this surface, for this step or another. That gave the adsorbed complex.", "clusters": "A value “on a cluster” is the slab's in HSE06-D3(BJ), plus the named method's less HSE06-D3(BJ)'s on H13F3Ge3Si6, which is cut from each structure around the reacting atoms, with H on its 12 cut bonds. A gas is its own cluster. Those runs are PySCF's, all-electron and scalar-relativistic (X2C), with density fitting and no counterpoise correction. The functionals are in x2c-TZVPPall with added diffuse functions, and the VV10 and rVV10 terms are evaluated on densities that were converged without them. Whatever the cluster leaves out, such as most of a molecule's binding by dispersion, stays the hybrid's. As a test of the cut, the change from r²SCAN+rVV10 to HSE06-D3(BJ) in the barrier differs by 0.02 eV between cluster and slab, or 2% of that value. In six steps of deposition, ωB97M-V's values on a cluster lay a mean 0.07 eV (6%) from its values on the whole slab in our DFT code, mostly binding more, and 0.19 eV (25%) for one adsorption.", "zero_point_terms": "They are harmonic, from the vibrations of 10 atoms at and around the reacting bonds, with all the others held. DFT's are from central differences of 0.03 Å, which soften the turning of an X–H, so that a free H₂'s or HF's reads up to about 200i cm⁻¹. "}, "known_errors": ["Where 17 saddles from the same search were set against experiments, mostly for small molecules on silicon and metals, r²SCAN+rVV10's energy from the gas was off by 0.38 eV on average (70% of their mean size), and too low in 16. Against seven measured activation energies of eliminations from silanes, halodisilanes and germanes in the gas, r²SCAN+rVV10 with zero-point terms was off by 0.18 eV on average (8%), and missed our mark on the changes between like reactions (0.28 eV off, or about 100% of their mean size). On those molecules ωB97M-V (7%) and CCSD(T) (5%) met our marks. The highest step of one atom's removal didn't predict the measured activation energies of eight whole etches of Si and SiO₂, and missed our mark. Three of those, all by halogens or their atoms, had a stage for which no path to a stable product was found, and the other five were off by 0.8 eV on average (about 80%). These checks, and any counts of repeated searches, are from calculations in our DFT code, another code. The quickest 26 of 28 steps that were searched afresh in both codes had the same sort of outcome, though in one a search found only a part of the path. Their r²SCAN+rVV10 barriers and other energies differed by a mean 0.018 eV (under 2%), and by at most 0.05 eV but for two reaction energies (0.13 and 0.28 eV), whose searches probably found different products. The other 2 weren't compared.", "In a random 44 steps with a whole barrier, a harder search from another seed moved that by a mean 0.04 eV (3%), and lowered no highest saddle by over 0.05 eV, but in two it found only a barrier 0.3 or 0.5 eV (5 or 48%) higher. Of eight with a partial or stray path, it lowered one by 1.05 eV (75% of those barriers' mean). Of 11 with no barrier, it gave a saddle in one. ", "Energies are electronic ones, extrapolated to no smearing, with no zero-point, thermal or entropy terms and no spin–orbit coupling. They hold for this slab and coverage, and the slab's size wasn't varied for this case."], "doubts": ["The alloy is one random arrangement, with each layer half Ge and every dimer Si–Ge, whereas Ge gathers at a real face."], "reacting_bonds": {"mechanism_searched": "The reacting Si atom gains F, and the Ge atom from which it parts gains H.", "site_and_mechanism": "directly", "bonds_to_form": ["Si55–F81", "Ge54–H82"], "bonds_to_break": ["F81–H82", "Si55–Ge54"]}, "outcome": "One saddle was found on the path.", "values": [{"quantity": "barrier"}, {"quantity": "saddle's energy from the gas"}, {"quantity": "reverse barrier"}, {"quantity": "adsorption energy", "definition": "The energy of the adsorbed complex less that of the reactants apart. It's negative where the gas binds, before it reacts. Only places near the reacting sites were searched.", "eV": {"r²SCAN+rVV10": -0.59, "HSE06-D3(BJ)": -0.48, "rev-vdW-DF2": -0.51, "RPBE": -0.13, "ωB97M-V on a cluster": -0.5}, "agreement": "The slab's 3 methods with dispersion agree on the sign, and span 0.11 eV, or 19% of r²SCAN+rVV10's value. RPBE, without dispersion, has the same sign as r²SCAN+rVV10.", "zero_point_term_to_add_eV": {"r²SCAN+rVV10": 0.07}}, {"quantity": "reaction energy", "definition": "The energy of the path's end less that of the reactants apart. It's negative where the step releases energy. The product is the minimum in which this path ends, and may not be the lowest.", "eV": {"r²SCAN+rVV10": -1.77, "HSE06-D3(BJ)": -1.51, "rev-vdW-DF2": -1.54, "RPBE": -0.97, "ωB97M-V on a cluster": -1.75}, "agreement": "The slab's 3 methods with dispersion agree on the sign, and span 0.26 eV, or 15% of r²SCAN+rVV10's value. RPBE, without dispersion, has the same sign as r²SCAN+rVV10.", "zero_point_term_to_add_eV": {"r²SCAN+rVV10": 0.04}}], "notes": ["A separate search over sites and conformers found no product of this equation alone that lies more than 0.05 eV below this path's."], "states": {"about": "All of these are r²SCAN+rVV10's, unless a key names another method. An atom's number is its place in the cell, and a bonded neighbour is any atom within about 1.3 times the sum of the covalent radii, which at a saddle can be a mere contact. Energies count from the surface before the step, with any arriving gas far away. An imaginary wavenumber is from DFT's curvature along a direction that the optimiser's model gave, so its size is roughly a lower limit. Stiff vibrations are the harmonic ones above 1300 cm⁻¹, of the atoms around the reacting bonds alone. A slab's gap and edges are those of the whole thin slab at its k-points, surface states and underside included, so they aren't the material's own. Those points omit Γ, so they can overstate even the slab's gap, and serve only to compare states. Where a molecule has no bound empty level, its LUMO is a state of its box. The dipole is the whole cell's, and is positive where its positive end is on top. Bader's charges are left out where their basins were doubtful, and on a slab with covalent bonds between like atoms, where their signs can mislead. Hirshfeld's are on another scale, and are usually several times smaller. ", "in_order": [{"state": "the surface before the step", "is": "a minimum", "lengths_Å": {"Si55–Ge54": 2.47}, "bonded_neighbours_Å": {"Ge54": "F78 1.75, Si43 2.40, Si55 2.47, Ge46 2.44", "Si55": "F79 1.60, Si47 2.35, Si48 2.36, Ge54 2.47"}, "hirshfeld_charges_e": {"Ge54": 0.19, "Si55": 0.21}, "gap_eV": {"r²SCAN+rVV10": 1.41, "HSE06-D3(BJ)": 1.82}, "band_edges_from_the_vacuum_eV": {"r²SCAN+rVV10": {"highest_filled": -7.05, "lowest_empty": -5.64}, "HSE06-D3(BJ)": {"highest_filled": -7.38, "lowest_empty": -5.55}}, "dipole_e_Å": -1.4}, {"state": "the arriving gas", "is": "a molecule of HF", "lengths_Å": {"F81–H82": 0.92}, "stiff_vibrations_per_cm": [4055], "bonded_neighbours_Å": {"F81": "H82 0.92", "H82": "F81 0.92"}, "hirshfeld_charges_e": {"F81": -0.22, "H82": 0.22}, "homo_lumo_gap_eV": {"r²SCAN+rVV10": 9.72, "HSE06-D3(BJ)": 10.73}}, {"state": "the adsorbed complex", "is": "a minimum off the path, the lowest that was found with the gas whole, which may lie at another site", "energy_eV": -0.59, "lengths_Å": {"F81–H82": 0.95, "H82–F80": 1.66, "F81–Ge45": 3.03}, "stiff_vibrations_per_cm": [3532], "bonded_neighbours_Å": {"Ge45": "Si53 2.39, Si37 2.42, Si40 2.43, Ge52 2.44", "F80": "Ge56 1.80", "F81": "H82 0.95", "H82": "F81 0.95"}, "hirshfeld_charges_e": {"Ge45": 0.0, "F80": -0.19, "F81": -0.18, "H82": 0.15}, "gap_eV": {"r²SCAN+rVV10": 1.4, "HSE06-D3(BJ)": 1.82}, "dipole_e_Å": -1.29}, {"state": "the path's start", "is": "a minimum", "energy_eV": -0.51, "lengths_Å": {"Si55–F81": 3.15, "Ge54–H82": 2.66, "F81–H82": 0.94, "Si55–Ge54": 2.47}}, {"state": "the saddle", "is": "a saddle", "energy_eV": 0.81, "lengths_Å": {"Si55–F81": 1.91, "Ge54–H82": 2.16, "F81–H82": 1.0, "Si55–Ge54": 3.06}, "angles_deg": {"H82–F81–Si55": 94, "Ge54–Si55–F81": 72, "F81–H82–Ge54": 148, "Si55–Ge54–H82": 46}, "imaginary_wavenumber_per_cm": 319, "stiff_vibrations_per_cm": [2663], "bonded_neighbours_Å": {"Ge54": "F78 1.79, Si43 2.41, Ge46 2.45", "Si55": "F79 1.62, F81 1.91, Si47 2.33, Si48 2.33", "F81": "H82 1.00, Si55 1.91", "H82": "F81 1.00"}, "hirshfeld_charges_e": {"Ge54": 0.12, "Si55": 0.27, "F81": -0.02, "H82": 0.15}, "gap_eV": {"r²SCAN+rVV10": 1.39, "HSE06-D3(BJ)": 1.8}, "dipole_e_Å": -1.17}, {"state": "the path's end", "is": "a minimum", "energy_eV": -1.77, "lengths_Å": {"Si55–F81": 1.6, "Ge54–H82": 1.52, "F81–H82": 2.51, "Si55–Ge54": 4.09}, "stiff_vibrations_per_cm": [2153], "bonded_neighbours_Å": {"Ge54": "H82 1.52, F78 1.79, Si43 2.39, Ge46 2.43", "Si55": "F79 1.59, F81 1.60, Si47 2.33, Si48 2.34", "F81": "Si55 1.60", "H82": "Ge54 1.52"}, "hirshfeld_charges_e": {"Ge54": 0.26, "Si55": 0.34, "F81": -0.16, "H82": -0.03}, "gap_eV": {"r²SCAN+rVV10": 1.5, "HSE06-D3(BJ)": 1.92}, "dipole_e_Å": -1.18}]}, "structures": {"about": "Positions in Å of the reacting groups and the atoms that hold them, with the vacuum along +z. The minima and saddles are r²SCAN+rVV10's. The slab is periodic in its plane, so two bonded atoms may be printed a cell apart.", "the path's start": "Si43 4.13 9.77 13.85; Ge46 1.29 6.95 13.96; Si47 -1.31 9.64 13.96; Si48 1.42 12.37 13.81; Ge54 2.25 8.91 15.05; Si55 0.49 10.64 15.09; F78 2.62 8.52 16.76; F79 0.19 11.12 16.58; F81 0.11 8.26 17.11; H82 1.02 8.28 17.33", "the path's end": "Si43 4.12 9.77 13.84; Ge46 1.29 6.94 13.95; Si47 -1.36 9.65 13.90; Si48 1.42 12.43 13.79; Ge54 2.91 8.23 15.23; Si55 0.00 11.11 15.11; F78 4.18 6.98 15.34; F79 -0.92 12.07 15.98; F81 0.92 10.27 16.13; H82 2.65 8.55 16.70"}, "run_times": ["search for the step's paths with the learned potential PET-MAD and D3(BJ) (82 atoms): 5,773 s on 16 vCPUs (AMD EPYC).", "starts for a second search with the learned potential PET-MAD and D3(BJ) (82 atoms): 263 s on 8 vCPUs (AMD EPYC).", "searches for saddles and their ends with a learned potential, and not DFT (82 atoms): 66 s on one shared H100.", "search for the lowest product with the learned potential PET-MAD and D3(BJ) (82 atoms): 180 s on 16 vCPUs (Intel Xeon).", "first guesses at the step's saddles with the learned potential PET-MAD and D3(BJ) (82 atoms): 186 s on 16 vCPUs (Intel Xeon).", "relaxations with a learned potential, and not DFT (82 atoms): 20 s on one shared H100.", "checks of the proposed structures with the learned potential PET-MAD and D3(BJ) (82 atoms): 25 s on 8 vCPUs (Intel Xeon).", "single points of a molecule or a capped cluster in HSE06-D3(BJ), ωB97M-V, r²SCAN+rVV10, in a triple-zeta basis, in PySCF, 4 runs (23 to 25 atoms): 287 to 390 s each on 16 vCPUs (AMD EPYC).", "single points of a molecule or a capped cluster in HSE06-D3(BJ), ωB97M-V, r²SCAN+rVV10, in a triple-zeta basis, in PySCF (2 atoms): 10 s on 8 vCPUs (AMD EPYC)."]}